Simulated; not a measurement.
{"film": "amorphous In–Zn oxide (In:Zn = 1:1)", "defect": "one added H", "method": "Plane-wave PAW DFT in VASP 6.6.1, with the potentials In_d, Ga_d_GW, Zn, O and H, at 450 eV, in a periodic amorphous cell of about 72 metal atoms, made self-consistent at the one k-point (¼, ¼, ¼). Each run begins with a rough one in PBEsol, which in a charged cell gives a BRMIX warning, as it starts from neutral atoms. Every run is a single point at a structure that r²SCAN relaxed in our DFT code, in a cell that a learned potential had quenched. A defect's structure is a minimum from a search about one site. It needn't be the lowest there, nor its charge the stable one. The cell has one defect for about 100 O, and a uniform background cancels any charge. Its O are matched to the perfect film's by the least movement, which also names any vacant site, and a distance from the defect is from the nearest of that site and its H. The O K edge is the absorption of X-rays by one O's 1s electron, in the dipole approximation, as the mean of three polarisations. The cell is made self-consistent, without spin, with a whole 1s electron or half of one taken from that O and from the cell, in the meta-GGA r²SCAN or LAK. With that density held, the empty levels are found at four special k-points. A line's energy is its level, plus the cost in total energy of the whole hole in the same functional, plus one constant for each method, which puts crystalline ZnO's highest peak at 537.6 eV, the median of seven published spectra, which span 1.1 eV. Lines are Gaussians, 1 eV wide at half height, and there are no vibrations or excitations of a second electron. Everything is for 528 to 548 eV. The edge is where the cross-section first reaches 0.25 Mb, the mean energy is weighted by it, and a peak is a maximum that stands out by 3% of the highest. An initial-state shift is the depth of r²SCAN's 1s level with no hole, less the mean in the perfect cell. For that, the levels of the half of the atoms that lie furthest from the defect are aligned with the perfect cell's. The O is the hydroxyl's, or at a vacancy the one within 4 Å whose level the vacancy changes most, up or down. It's compared with the O at the same site of the perfect film. A film's spectrum would be the mean over all its O. The initial-state shifts aren't corrected for the charged defect's periodic images or background. In, Ga and Zn count as bonded to O within 2.65, 2.35 and 2.5 Å, and to H within 2.45, 2.2 and 2.25, and H to O within 1.3.", "film's_making": "The film is modelled by 7 cubic, periodic and stoichiometric cells of 162 atoms, with no surface and no hydrogen of their own. A learned potential cooled each from a melt, at 10 K/ps from 1,900 to 700 K, at no pressure. 5 more of this film's cells were dropped for beginning to crystallise. r²SCAN relaxed the cells to zero pressure, though a cube keeps a shear stress of about 1 GPa, and aged them: it put a vacancy (neutral, and +2) or a proton at each O, or a hydride beside each metal atom, relaxed, undid that and relaxed again, and kept any form that was over 0.04 eV lower with no O–O or metal–metal bond. A wider search can still find lower ones. A sputtered or ALD film isn't made so, and its structure may differ.", "known_errors": "At three sites in r²SCAN with a whole hole, a 3×3×3 mesh in place of the four k-points changed the cross-section by 1% on average, and moved the edge and peaks by at most 0.1 eV, though a faint peak can come or go. No larger cell was tried, and no second code has repeated a spectrum.", "lab_check": "Six measured peaks of crystalline β-Ga₂O₃, In₂O₃ and Mg(OH)₂ were compared with our nearest ones. On the scale that we had fixed beforehand, from the highest peaks of ZnO and MgO, r²SCAN's with a whole hole were 1.0 eV off on average, or 30% of the peaks' spacing, which misses our bar of 15%. That matched different peaks of MgO, so after seeing the spectra we set the scale here on ZnO alone. On it the miss is 0.5 eV (15%) with a whole hole in either functional, which is no fresh test. Half a hole does as well on the oxides, but gives no separate first peak in the hydroxide. The heights weren't checked, and we found no measured spectrum of a film like these or of a defect.", "series": "O K edges: added H atoms in amorphous In–Zn oxide (In:Zn = 1:1)", "cell": {"name": "cell 3, site 139", "atoms_with_no_defect": "In36 Zn36 O90", "side_Å": 12.68, "film's_density_g/cm³": 6.32}, "charge": "+1", "hydrogen_is": "a hydroxyl", "atoms_within_4_Å_of_the_defect_or_described_below,_by_their_numbers_in_this_cell,_xyz_in_Å": "H 162: 0.00 0.00 0.00; O 129: 0.25 0.70 -0.73; O 134: -0.31 -1.11 0.88; Zn 44: -1.90 -0.19 1.42; In 0: 2.18 -0.02 -1.23; O 112: -1.28 1.66 1.47; Zn 37: -0.83 -2.48 -0.31; In 31: -0.98 0.25 -2.45; Zn 39: 1.29 -1.48 1.87; Zn 58: -1.38 2.49 -0.31; O 146: 2.72 -1.27 0.40; O 136: -1.39 -1.82 -2.18; In 18: 0.59 2.12 2.27; O 92: 2.31 1.94 1.21; O 117: -2.52 1.38 -1.53; O 88: 0.93 -0.18 -3.18; O 157: 1.26 0.04 3.23; O 139: 0.86 -3.28 -0.96; O 131: 0.21 3.63 -0.50; O 141: -3.55 -0.82 0.63; In 35: 0.65 -2.41 -2.90; Zn 46: 2.19 3.18 -0.26; O 144: 3.10 1.84 -1.53; O 91: -2.12 -0.38 3.30", "about_this_form": ["The film doesn't go back once this defect is undone, so its changes include a lasting rearrangement."], "O": "atom 129", "is": "a hydroxyl's O", "neighbours_(and_how_many_O_each_metal_has)": "In at 2.12 Å (5 O), In at 2.16 Å (5 O), Zn at 2.46 Å (5 O); H at 1.040 Å", "from_the_defect_Å": 1.04, "in_the_perfect_film": "In at 2.07 Å (5 O), In at 2.09 Å (5 O), Zn at 2.27 Å (5 O)", "moved_from_there_Å": 0.53, "initial-state_shift_in_r²SCAN_eV": 0.25, "of_which_the_change_from_the_perfect_film_eV": 0.78, "absorption_in_the_perfect_film": {"cross-section_in_Mb_at_every_0.5_eV_from_528_eV": {"r²SCAN, whole hole": "0.00 0.00 0.01 0.04 0.10 0.18 0.34 0.61 0.80 0.81 0.71 0.65 0.62 0.64 0.72 0.74 0.70 0.64 0.55 0.51 0.54 0.56 0.56 0.57 0.54 0.52 0.47 0.38 0.32 0.30 0.31 0.33 0.39 0.46 0.44 0.39 0.38 0.37 0.37 0.36 0.36", "r²SCAN, half a hole": "0.00 0.01 0.03 0.08 0.13 0.24 0.42 0.65 0.84 0.87 0.80 0.75 0.71 0.76 0.81 0.87 0.89 0.79 0.68 0.65 0.67 0.68 0.68 0.66 0.67 0.66 0.56 0.45 0.39 0.37 0.38 0.42 0.52 0.52 0.46 0.43 0.42 0.41 0.38 0.37 0.40", "LAK, whole hole": "0.00 0.00 0.01 0.05 0.11 0.18 0.35 0.61 0.79 0.78 0.68 0.62 0.60 0.63 0.71 0.72 0.67 0.61 0.53 0.49 0.51 0.53 0.54 0.55 0.52 0.50 0.46 0.38 0.33 0.30 0.31 0.33 0.38 0.45 0.43 0.38 0.37 0.37 0.36 0.35 0.35"}, "peaks_in_eV_(and_Mb)": {"r²SCAN, whole hole": "532.2 (0.82), 535.4 (0.74), 539.3 (0.57), 544.6 (0.46)", "r²SCAN, half a hole": "532.3 (0.88), 535.8 (0.90), 538.9 (0.68), 544.2 (0.54)", "LAK, whole hole": "532.2 (0.81), 535.3 (0.72), 539.3 (0.55), 544.6 (0.46)"}, "edge_eV": {"r²SCAN, whole hole": 530.77, "r²SCAN, half a hole": 530.53, "LAK, whole hole": 530.74}, "mean_energy_eV": {"r²SCAN, whole hole": 538.14, "r²SCAN, half a hole": 538.11, "LAK, whole hole": 538.13}}, "absorption_with_the_defect": {"cross-section_in_Mb_at_every_0.5_eV_from_528_eV": {"r²SCAN, whole hole": "0.00 0.00 0.00 0.00 0.00 0.01 0.03 0.07 0.15 0.34 0.57 0.64 0.59 0.50 0.46 0.49 0.51 0.55 0.63 0.69 0.63 0.59 0.76 1.14 1.51 1.52 1.17 0.82 0.63 0.52 0.47 0.43 0.40 0.37 0.33 0.34 0.41 0.41 0.35 0.32 0.31", "r²SCAN, half a hole": "0.00 0.00 0.00 0.00 0.01 0.02 0.05 0.11 0.21 0.38 0.55 0.67 0.64 0.52 0.49 0.50 0.52 0.56 0.66 0.72 0.66 0.58 0.59 0.72 0.88 1.06 1.32 1.44 1.30 1.05 0.87 0.74 0.64 0.53 0.45 0.49 0.51 0.46 0.40 0.37 0.40", "LAK, whole hole": "0.00 0.00 0.00 0.00 0.00 0.01 0.03 0.07 0.13 0.30 0.54 0.63 0.60 0.51 0.45 0.48 0.51 0.54 0.62 0.69 0.65 0.58 0.72 1.09 1.49 1.51 1.16 0.81 0.62 0.52 0.47 0.44 0.41 0.37 0.34 0.33 0.39 0.41 0.36 0.32 0.31"}, "peaks_in_eV_(and_Mb)": {"r²SCAN, whole hole": "533.4 (0.64), 537.5 (0.69), 540.2 (1.58), 546.2 (0.42)", "r²SCAN, half a hole": "533.6 (0.68), 537.5 (0.72), 541.4 (1.44), 545.8 (0.52)", "LAK, whole hole": "533.5 (0.63), 537.6 (0.69), 540.2 (1.56), 546.4 (0.41)"}, "edge_eV": {"r²SCAN, whole hole": 532.3, "r²SCAN, half a hole": 532.12, "LAK, whole hole": 532.38}, "mean_energy_eV": {"r²SCAN, whole hole": 539.59, "r²SCAN, half a hole": 540.04, "LAK, whole hole": 539.63}}, "change_from_the_perfect_film_eV": {"edge": {"r²SCAN, whole hole": 1.53, "r²SCAN, half a hole": 1.59, "LAK, whole hole": 1.63}, "mean energy": {"r²SCAN, whole hole": 1.45, "r²SCAN, half a hole": 1.93, "LAK, whole hole": 1.5}}, "run_times": ["r²SCAN ground state, with core levels and field gradients, in VASP, 2 runs (162 to 163 atoms): 647 to 672 s each on 16 vCPUs (AMD EPYC).", "r²SCAN single point with a core hole, and its absorption at that density, in VASP, 2 runs (162 to 163 atoms): 1,194 to 2,517 s each on 16 vCPUs (AMD EPYC).", "r²SCAN single point with half a core hole, and its absorption at that density, in VASP, 2 runs (162 to 163 atoms): 1,570 to 2,123 s each on 16 vCPUs (AMD EPYC, Intel Xeon).", "LAK single point with a core hole, and its absorption at that density, in VASP, 2 runs (162 to 163 atoms): 1,578 to 2,447 s each on 16 vCPUs (Intel Xeon).", "LAK ground state, with core levels and field gradients, in VASP, 2 runs (162 to 163 atoms): 721 to 950 s each on 16 vCPUs (AMD EPYC, Intel Xeon)."]}